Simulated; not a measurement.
{"formula": "FePtPaO6", "space_group": "P-31c", "property": "altermagnetism and spin splitting", "method": {"name": "r²SCAN+U (U = 2.5 eV on Fe)", "program": "dft", "known_error": "Its classing of a given order agreed with a second analysis for all 137 antiferromagnets in our tests, and r²SCAN overstated the largest splitting by 40% in the one metal that we set against photoemission (Yang et al., arXiv:2405.12575)."}, "notes": ["In the calculated order, spins are opposed in all of the Fe–Fe pairs at 4.48 Å and in none at 5.27 Å. The real crystal's pattern can be another.", "The remaining notes are on the crystal's structure and ground state.", "Few compounds of Pa have been made, so a missing competing phase is likelier than usual.", "In our tests on oxides, the gap in r²SCAN with a U missed measured ones by 0.5 eV on average, and was about as often too wide as too narrow.", "r²SCAN+U can choose the wrong magnetic order, or give one to a crystal that really has none."], "structure": {"cell": {"a": 5.271, "c": 8.957}, "sites": [["Fe", "2b", 0, 0, 0], ["Pt", "2c", "1/3", "2/3", 0.25], ["Pa", "2d", "2/3", "1/3", 0.25], ["O", "12i", 0.0227, 0.3382, 0.1238]], "relaxed_in": "r²SCAN+U (U = 2.5 eV on Fe)", "starting_structure": "a calculated one from the Alexandria database"}, "values": {"is_altermagnet": true, "largest_spin_moment_within_a_sphere_μB": 4.02, "wave_type": "g", "mean_splitting_in_the_top_1_eV_of_filled_states_eV": 0.026, "mean_splitting_in_the_bottom_1_eV_of_empty_states_eV": 0.015, "largest_splitting_in_those_filled_states_eV": 0.204, "is_clearly_below_other_sorts_of_order": true, "best_other_order_less_best_altermagnet_meV_per_magnetic_atom": 5.9}, "ground_state": {"method": "r²SCAN+U", "program": "dft", "energy_above_hull_meV_per_atom": 135, "magnetic_order": "antiferromagnetic"}, "notes_on_the_results": {"notes": ["It is an altermagnet, of g-wave type. No translation or inversion takes one spin's atoms to the other's, but a twofold rotation does. So the two spins' bands are split, with a sign that changes across four surfaces through Γ. Of the orders that were searched, the best that isn't an altermagnet lies 5.9 meV per Fe higher. That compares the best order of each sort on the structure and k-points of the search's rougher runs, and so leaves out what each gains by relaxing. An order that alternates from cell to cell is no altermagnet. For each of the 3 distinct ways to double the cell, the one that is most like this order was also run, with no atom moved from this order's own relaxed structure. The lowest of those, which alternates across the (100) planes, lies 9.7 meV per Fe higher. The energy that is given for the best other order counts the lowest of the doubled cells too.", "The splittings leave out spin–orbit coupling, and are between each band and the same band of the other spin at its k-point. A mean splitting is over a mesh of 1,009 k-points that is skewed to keep off the planes where symmetry allows no splitting. The largest splitting found in the top 1 eV of the filled states is 0.20 eV, between −0.78 and −0.58 eV from the valence top, at a point near k = (0.27, 0.05, 0.08). Bands are paired in order of energy, which understates a splitting where they cross. Here k is in the reciprocal axes of the conventional cell."]}, "run_times": {"this_property": ["r²SCAN+U single point with band energies, 2 runs (18 atoms, 245 k-points, bands at 252 k-points, spin-polarised): 43 to 79 s each on 16 vCPUs.", "r²SCAN+U single point, 4 runs (spin-polarised): from 18 s (18 atoms, 144 k-points) to 80 s (36 atoms, 72 k-points) on 16 vCPUs, summing to 3.1 min.", "Together these used 82 vCPU-minutes."]}}